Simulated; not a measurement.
{"formula": "YCrTiO5", "space_group": "Pbam", "property": "orbital make-up of the electronic states", "method": {"name": "r²SCAN+U (U = 1 eV on Cr and 1.4 eV on Ti), with Löwdin's projections of the states", "program": "our DFT code", "known_error": "In our tests on eleven compounds of Cr to Ni, VASP's U, which acts on other orbitals than our DFT code's, gave the d states 1 to 9 points more of the valence edge, in one made the lowest empty state another band's, and moved the d states' centre up by up to 0.4 eV and the anion's p down by up to 0.6 in the five where those were compared, while another choice of orbitals often changes a share by 10 to 60% of itself."}, "notes": ["Our DFT code projects the states on free atoms' orbitals, made orthogonal by Löwdin's method, and our own script averages over energy, so counts and shares are approximate.", "A shell's centre is the mean energy of the middle 80% of its filled states, over all its element's atoms, and its marks are the means around their 10% and 90% points. Its count includes its share of the bonds, so a formally empty shell has one too.", "What a shell has below the lowest energy that is counted, as in the 2s bands of N, O and F, is left out, so its count can be short.", "Energies are from the valence-band top, and states are counted down to −12 eV. A shell may have gaps between its marks, so its centre is a mean and needn't be a level. Weight in a distant band can pull a mark far out, and the centre too.", "The U lowers the filled states of the shell that it acts on and raises the empty ones, so these figures depend on its size.", "The shares of the highest filled and the lowest empty state are means over any states that are degenerate with them. Those within 0.3 eV can differ, since a flatter band nearby can outweigh that state.", "The rest of the states lies in shells that aren't named, such as most elements' outer s, or in no orbital, as between the atoms. Most metals' empty p shells aren't projected on, so their neighbours' counts and shares take in part of that weight.", "The d shell of Y is wide enough to take in part of the neighbours' states, so its weight in the filled states can be too high.", "The remaining notes are on the crystal's structure and ground state.", "In our tests on oxides, the gap in r²SCAN with a U missed measured ones by 0.5 eV on average, and was about as often too wide as too narrow.", "r²SCAN+U can choose the wrong magnetic order, or give one to a crystal that really has none."], "values": {"filled_shells": {"Y 4d": {"electrons_per_atom": 1.1, "centre_eV": -3.74, "lower_mark_eV": -5.3, "upper_mark_eV": -2.1}, "Cr 3d": {"electrons_per_atom": 4.1, "centre_eV": -2.1, "lower_mark_eV": -5.2, "upper_mark_eV": -0.1}, "Ti 3d": {"electrons_per_atom": 1.9, "centre_eV": -4.16, "lower_mark_eV": -5.4, "upper_mark_eV": -2.0}, "O 2p": {"electrons_per_atom": 4.9, "centre_eV": -3.38, "lower_mark_eV": -5.2, "upper_mark_eV": -1.7}}, "shares_within_0.3_eV_of_the_valence_band_top_percent": {"Cr 3d": 63, "O 2p": 30, "Ti 3d": 3, "Y 4d": 1, "the rest": 3}, "shares_within_0.3_eV_of_the_conduction_band_bottom_percent": {"Ti 3d": 68, "Cr 3d": 17, "O 2p": 8, "Y 4d": 2, "the rest": 4}, "shares_of_the_highest_filled_state_percent": {"Cr 3d": 56, "O 2p": 39, "Ti 3d": 2, "the rest": 2}, "shares_of_the_lowest_empty_state_percent": {"Ti 3d": 74, "Cr 3d": 11, "O 2p": 5, "Y 4d": 5, "the rest": 5}}, "structure": {"cell": {"a": 7.393, "b": 8.529, "c": 5.763}, "sites": [["Y", "4g", 0.1398, 0.3298, 0], ["Cr", "4e", 0, 0, 0.2448], ["Ti", "4h", 0.1184, 0.647, 0.5], ["O", "4f", 0, 0.5, 0.2787], ["O", "4g", 0.1674, 0.0603, 0], ["O", "4h", 0.1563, 0.078, 0.5], ["O", "8i", 0.1105, 0.7894, 0.2468]], "relaxed_in": "r²SCAN+U (U = 1 eV on Cr and 1.4 eV on Ti)", "starting_structure": "a guess, made by putting other elements into another crystal's structure, and relaxing or resizing it with learned potentials"}, "ground_state": {"method": "r²SCAN+U", "program": "our DFT code", "energy_above_hull_meV_per_atom": 0, "magnetic_order": "antiferromagnetic"}, "run_times": {"this_property": ["Our DFT code, r²SCAN+U single point with density of states (32 atoms, 60 k-points, 560-point k-mesh for the density of states, spin-polarised): 4.6 min on 16 vCPUs (AMD EPYC)."]}}